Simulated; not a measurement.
{"formula": "LiTl2AlF6", "space_group": "Fm-3m", "property": "band gap", "method": {"name": "HSE06, without phonons or spin–orbit coupling, but for the values that name the coupling", "program": "dft", "known_error": "In our tests on ten halides of Tl or Pb, HSE06 without spin–orbit coupling missed the measured gap by 0.3 eV on average, either way."}, "notes": ["The change that spin–orbit coupling makes to the gap is from HSE06 made self-consistent with it.", "In our tests on five halides of Tl or Pb, HSE06's gap with the coupling was 0.4 to 1.0 eV narrower than the measured one."], "caution": "The crystal's structure or ground state is in some doubt; see the notes after the results.", "structure": {"cell": {"a": 8.141}, "sites": [["Li", "4a", 0, 0, 0], ["Tl", "8c", 0.25, 0.25, 0.25], ["Al", "4b", 0.5, 0.5, 0.5], ["F", "24e", 0.2745, 0, 0]], "relaxed_in": "r²SCAN", "starting_structure": "a calculated one from the Alexandria database"}, "values": {"band_gap_eV": 5.51, "gap_type": "direct", "valence_top_at": "X", "conduction_bottom_at": "X", "least_direct_gap_eV": 5.51, "band_gap_with_spin_orbit_eV": 5.29, "least_direct_gap_with_spin_orbit_eV": 5.29}, "ground_state": {"method": "r²SCAN", "program": "dft", "energy_above_hull_meV_per_atom": 21, "band_gap_eV": 4.87, "band_gap_with_spin_orbit_eV": 4.62, "magnetic_order": "none"}, "notes_on_the_results": {"notes": ["The remaining notes are on the crystal's structure and ground state.", "The crystal lies 21 meV per atom above another structure of this formula, one from our own calculations in space group R-3m."]}, "run_times": {"this_property": ["HSE06 single point (10 atoms, 4×4×4 k-mesh): 15 s on 16 vCPUs (Intel Xeon).", "HSE06 single point with band energies (10 atoms, 3×3×3 k-mesh, bands at 1 k-point): 6 s on 16 vCPUs (Intel Xeon).", "HSE06+SOC single point with band energies (10 atoms, 3×3×3 k-mesh, bands at 1 k-point): 33 s on 16 vCPUs (Intel Xeon).", "Together these used 14 vCPU-minutes."]}}